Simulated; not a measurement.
{"formula": "SiC", "space_group": "F-43m", "property": "point defect", "of": {"defect": "Rh on Si's site"}, "method": {"name": "HSE06 supercell at one k-point, with the atoms relaxed from where r²SCAN left them after a search in PBEsol, and corrected for its size, with r²SCAN's changes of energy in a larger supercell of 144 atoms", "program": "VASP 6.6.1, with our DFT code for the band gap and the permittivities, and pydefect 0.10.1 for the correction", "known_error": "Twelve levels of V to Ni in five semiconductors, none an oxide or halide, lay 0.2 eV too near the valence band on average and up to 0.75; those tests had no larger supercell, no relaxation in the hybrid and no 4d or 5d guest. This method failed a later check on impurities of many sorts, though it would have passed without the cases in Ge. It missed 11 of 52 measured levels, and we allowed at most a fifth. With each missed one put at a band edge, it was off by 17% of the gap on average, and a guess of mid-gap by 24%. That leaves out 54 more, which it hadn't settled or hadn't been run for. Of the 33 in hosts other than Ge it missed 2, and was off by 9%, against that guess's 24%."}, "notes": ["Where Rh has a partly filled d or f shell, its levels are less sure, since its starting structures and spins come from semilocal functionals, and a hybrid too can misplace such a shell.", "Each charge's spin was chosen at a k-point that splits degenerate levels, and in PBEsol unless another came close there, so a higher one may be the true one. Only the nearest neighbours are listed, so longer bonds may be left out.", "The remaining notes are on the crystal's structure and ground state.", "The gap in r²SCAN is typically 20 to 30% too narrow, by our tests."], "caution": "Some of these results are doubtful; see the notes after them.", "structure": {"cell": {"a": 4.356}, "sites": [["Si", "4a", 0, 0, 0], ["C", "4c", 0.25, 0.25, 0.25]], "relaxed_in": "r²SCAN", "starting_structure": "a measured one from the Crystallography Open Database"}, "values": {"host_band_gap_eV": 2.23, "stable_charges": [1, 0, -1], "further_charges_may_be_stable": true, "transition_levels": [{"charges": "+1/0", "above_valence_band_eV": 1.7, "below_conduction_band_eV": 0.53}, {"charges": "0/-1", "above_valence_band_eV": 2.17, "below_conduction_band_eV": 0.06}], "capture_of_a_carrier": {"charge_before": 0, "captures": "hole", "zero_phonon_line_eV": 1.7, "relaxation_energy_eV": 0.28, "mean_phonon_energy_meV": 85, "huang_rhys_factor": 3.3, "classical_barrier_to_nonradiative_capture_eV": 1.78, "emission_peak_if_radiative_eV": 1.42, "emission_width_at_300_K_eV": 0.38}}, "ground_state": {"method": "r²SCAN", "program": "our DFT code", "energy_above_hull_meV_per_atom": 0, "magnetic_order": "none"}, "notes_on_the_results": {"notes": ["Charges from +1 to −3 were calculated, in a supercell of 72 atoms whose images lie 9.7 Å apart. There, at one mean-value k-point, away from Γ, VASP relaxed 17 defect structures with PBEsol, and then, with r²SCAN, the best at each charge that the defect held. A relaxation stops, often at its first step in the second functional, once it is predicted to gain under 4 meV more in the first or 8 meV in the second, and that gain is counted. One that runs out of steps may have up to 50 meV left. The size correction (after Kumagai and Oba) uses a static permittivity of 9.8.", "VASP then relaxed the perfect cell and six of the defect's structures in HSE06, on the same lattice. The perfect cell's atoms hardly moved. The valence-band top is the perfect cell's highest level, moved by r²SCAN's step from its k-point to the true top, and the gap of 2.2 eV is HSE06's by our DFT code.", "With r²SCAN, VASP also relaxed the states that are stable or nearly so in a larger supercell, of 144 atoms whose images lie 12.7 Å apart, and corrected them likewise. That changed their energies by −0.04 eV at +1 and +0.02 eV at 0. HSE06 wasn't run in that cell, and its energies at those charges are given the same changes.", "As the Fermi level rises through the gap, the defect's charge goes from +1 to 0, then −1. (+1/0) lies 1.70 eV above the valence-band top and 0.53 eV below the conduction-band bottom. (0/−1) lies 2.17 eV above the valence-band top and 0.06 eV below the conduction-band bottom.", "Counting from the valence-band top, the study from r²SCAN's energies, in the same gap, has (+1/0) at 1.52 eV. That study's energy at a charge of 0 isn't plain r²SCAN's, whose self-interaction tends to spread a carrier. The trapped electron's energy is taken from its orbital, as calculated in the same structure without that carrier.", "At a charge of −1, with two unpaired electrons and 67% of the atoms' spin on one Rh, it has 4 C at 2.03 Å, where Si had 4 C at 1.89 Å. At a charge of 0, with one unpaired electron and 62% of the atoms' spin on one Rh, it has 4 C at 2.00 Å, where Si had 4 C at 1.89 Å. At a charge of +1, it has 4 C at 1.97 Å, where Si had 4 C at 1.89 Å.", "The defect's own relaxation in HSE06 gained 0.01 eV at +1, 0.01 eV at 0, 0.01 eV at −1, 0.00 eV at −2 and 0.01 eV at −3. With self-interaction taken out, the study in r²SCAN traps an electron 0.71 eV from the conduction-band bottom, at a charge of 0. Methods can differ by half an eV or more on such a carrier, even on one structure.", "At a charge of 0 the defect can capture a hole from the valence-band top, which frees 1.70 eV. The atoms then move, by 0.7 amu^½ Å in mass-weighted distance, and give 0.28 eV to phonons, so the emission peaks at 1.42 eV. Of that relaxation, 0.10 eV is the correction for the cell's size, mostly for the ions' polarisation beyond it. The motion and its forces are only those within the cell. By the forces that set off that motion, the phonons' mean energy is 85 meV, and so the Huang–Rhys factor is 3.3. That makes the band 0.36 eV wide at half its height in the cold, and 0.38 eV at 300 K. The two states' parabolas cross 1.8 eV up, which is the classical barrier to capture without light. Any error in HSE06's gap passes into these energies. Stiff modes rule the phonons' mean energy, so the Huang–Rhys factor is a lower bound. This isn't the light of a transition within Rh's own d or f shells, which wasn't calculated. In our one test, HSE06 put the emission of C in GaN 0.6 eV too low.", "No starting structure put a second electron into the first one's distortion, so a state with two may lie lower than any here, which would deepen its level or add one.", "The level (0/−1) lies so near the conduction-band bottom that the charge −1 may not be stable.", "The functionals r²SCAN, HSE06 and DD-RSH-CAM agree that this defect can turn positive (a donor level), but not on whether it can also turn negative (an acceptor level): in r²SCAN it is stable at a charge of +1 and 0; in HSE06 and DD-RSH-CAM at +1, 0 and −1. A level counts here however deep it is, and needn't dope the crystal. Further charges may be stable in each. Of the levels that can be compared, (+1/0) differs most: r²SCAN, HSE06 and DD-RSH-CAM put it 68%, 76% and 75% of the way up their gaps, and differ by 8% of the gap. These results aren't independent: each hybrid starts from r²SCAN's structures and spins and tries no other charge, and r²SCAN takes HSE06's band edges.", "Across a series of dopants on Si's site in this crystal, r²SCAN, HSE06 and DD-RSH-CAM mostly agree on the trend of the levels that all three give as values. Among 16 dopants, 63 pairs of those levels have the same charges and lie at least 5% of the gap apart in some functional, and all three put 58 of these pairs in the same order. That leaves out any level that one of them doesn't settle, on which they may agree less. On whether a dopant can turn positive, negative, both or neither anywhere in the gap, they agree for 14 of the 20 whose stable charges all three give."]}, "run_times": {"this_property": ["Our DFT code, r²SCAN single point (2 atoms, 432 k-points): 3 s on 4 vCPUs (AMD EPYC).", "Our DFT code, HSE06 single point with band energies (2 atoms, 432 k-points, bands at 1 k-point): 4 s on 16 vCPUs (AMD EPYC).", "Our DFT code, r²SCAN single point with band energies (2 atoms, 10×10×10 k-mesh, bands at 4 k-points): 3 s on 4 vCPUs (AMD EPYC).", "Our DFT code, r²SCAN DFPT Γ-point phonons, permittivity and Born charges with their ground state (2 atoms, 432 k-points, further k-points of its own for the field's response): 5 s on 4 vCPUs (AMD EPYC).", "pydefect, finite-size charge corrections, 31 runs: 2 to 4 s each on 4 vCPUs (AMD EPYC), summing to 76 s.", "Its runs, timed or not, include those on the perfect crystal, and the semilocal search for the defect's structures."]}}